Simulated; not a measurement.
{"formula": "Ge", "crystal": "Ge", "space_group": "Fd-3m", "property": "how much a point defect lowers the lattice thermal conductivity", "of": {"defect": "P between the atoms", "charge": -1, "unpaired_electrons": 0, "masses_amu": {"P": 31.0}, "1e20_per_cm3_as_percent_of_the_atoms": 0.23}, "series": ["Defects between the atoms in Ge, at a charge of −1, as scatterers of heat", "P between the atoms in Ge, at each charge, as a scatterer of heat", "P between the atoms in different crystals, at a charge of −1, as a scatterer of heat"], "method": {"programs": "VASP 6.6.1 for the forces, phono3py 4.13 for three-phonon scattering and the Boltzmann equation, FourPhonon 1.3 for four-phonon scattering, and our own scripts for the sum over the three lowest branches, isotope scattering (by Tamura's formula), relaxations, force constants and T-matrix", "steps": ["The defect's spin and starting structure were taken from a separate search of ours in VASP, among several structures. By that search's energies in r²SCAN, set against HSE06's band edges, this is its stable charge for Fermi levels from 0.56 to 0.76 eV above the valence-band top, in a gap of 0.76 eV.", "It was relaxed in r²SCAN in supercells of 64 and 216 sites, and from r²SCAN's structure in HSE06 and in PBEsol in 64, each at that method's own lattice constants, in a uniform background charge. Since one k-point can distort a defect in the small supercell, r²SCAN relaxed it there with 4 symmetric ones, and the force that one alone then leaves was taken out of the other two methods' relaxations. Its distances and stretching constants are given for the large supercell in r²SCAN, and for the small one in the other two.", "In each of those, force constants were calculated for the guest and its first neighbours, and for any far-moved or spin-bearing atoms and their neighbours, by moves of ±0.02 Å, with symmetry used for equivalent atoms. In r²SCAN's small supercell that was done for the nearest 16 atoms, out to about the second neighbours, and every method takes the outer ones' part from there. HSE06 and PBEsol take the change from the small supercell to the large one from r²SCAN. Further out, to about 11 Å, the change in the force constants comes from the defect's strain and the pure crystal's third-order constants.", "Each phonon's rate of scattering is the T-matrix's, which holds to all orders for one defect in an endless crystal (after Mingo and others, 2010). It's averaged over the defect's orientations, multiplied by the concentration, and added to the phonon's other rates. A rate that is given for a frequency is a weighted mean over the phonons within about 12% of it, each scaled to it as the fourth power (or within about 20% and as the square, for the pure crystal's). So near a sharp resonance it can be far from the rate at that very frequency. Mass and bonds interfere, so their separate parts don't add up to the whole. A resonance here is a frequency at which one scattering channel's phase shift rises through an odd multiple of π/2, where that channel scatters as strongly as it can. It may be sharp or very broad, and is counted only if the shift goes on by at least 0.1π before it falls back. The shifts are found with the crystal's spectrum smoothed over about 0.2% of its highest frequency, so a resonance that needs a sharper feature of that spectrum, such as a flat band's edge, isn't counted. In 200 tests on coarser grids of frequencies and wavevectors, 96% gave the same result within 3%. In the others the lowest resonance moved by up to 60%, or was found on only one grid.", "The pure crystal was relaxed in each method, at 0 K and with no thermal expansion. HSE06's was relaxed in r²SCAN with the hybrid's change in the forces and stress added, as found in a supercell of 64 atoms.", "Its harmonic force constants come from moving each atom by ±0.02 Å, in r²SCAN in a supercell of 216 atoms. HSE06's and PBEsol's are those, plus the method's own difference from r²SCAN in 64 atoms. Each supercell has one k-point, away from Γ, and a cutoff of 420 eV. The host's Ge has its d shell in the PAW core.", "Its third- and fourth-order constants were fitted to the forces in small, randomly shaken supercells, in r²SCAN and in PBEsol. HSE06 has no fit of its own. It takes r²SCAN's, with the third order multiplied by 1.01, the ratio of the two methods' cubic forces in one shaken supercell.", "The conductivity is the lattice's alone, with three-phonon, four-phonon and natural isotope scattering, and is a mean over directions unless one is named. Relaxation times were summed over a mesh of 29,791 wavevectors, except in the three lowest branches, which our own script summed over 6,000 distinct ones that crowd towards Γ. There the three- and four-phonon rates are interpolated, with the three-phonon ones near Γ calculated on meshes two and four times as fine. For longer waves than were calculated, both are taken to fall as the square of the frequency. What the full solution of the Boltzmann equation adds to the relaxation times' result was taken from a mesh of 9,261 wavevectors, and the tunnelling between branches was added."], "known_error": "This method missed our pass mark against measurements at 300 K. For 11 impurities that give few free carriers, r²SCAN's added thermal resistivity is typically off by a factor of 1.6, either way, where the mark was 1.5. The worst three are off by 2.5 to 3, and the conductivity itself typically by 22%. Of 21 pairs of their samples that differ clearly, 15 are in the right order. A twelfth impurity gave no result. No interstitial is in that check. It's much worse for dopants that give free carriers. For five in Si, 3C-SiC and GaN, the measured added resistivity is typically four times r²SCAN's, and can be far more, probably because the carriers' own scattering is left out. So these values aren't those of a crystal with that many free carriers. The change in the force constants is cut off beyond the nearest atoms, in every method alike. Against r²SCAN's own forces for a frozen sound wave, on ten dopants, that put the bonds' part of the scattering off by about 10% in the middle of the acoustic band, and by a typical factor of 1.5 (2.7 at worst) at the lowest frequencies tested, either way. Against published calculations of 12 defects, r²SCAN's added resistivity is within 40% for nine. For three shallow dopants it's about two to four times smaller than theirs, which we haven't explained."}, "results": {"r²SCAN": {"mean_conductivity_at_300_K_without_free_carriers_W_per_m_K": {"pure": 57.9, "1e17 per cm³": 57.8, "1e18 per cm³": 57.0, "1e19 per cm³": 51.0, "1e20 per cm³": 33.1, "1e21 per cm³": 13.3}, "defects_per_cm3_that_lower_it_by": {"a tenth": 7.9e+18, "half": 1.5e+20}, "with_1e20_defects_per_cm3": {"fall_at_300_K_percent": 43, "added_thermal_resistivity_at_300_K_m_K_per_kW": 13, "conductivity_at_300_K_with_part_of_the_scattering_W_per_m_K": {"the change of the bonds alone, as if the guest had no mass": 33.8}, "other_conductivities_W_per_m_K": {"at 200 K": {"pure": 90.7, "with_defects": 45.8}, "at 400 K": {"pure": 42.4, "with_defects": 26.3}, "at 600 K": {"pure": 27.0, "with_defects": 18.7}, "with boundaries that limit free paths to 20 nm, at 300 K": {"pure": 8.64, "with_defects": 6.41}, "with boundaries that limit free paths to 100 nm, at 300 K": {"pure": 19.9, "with_defects": 11.7}, "with boundaries that limit free paths to 1000 nm, at 300 K": {"pure": 37.5, "with_defects": 19.3}}, "below_which_half_of_the_heat_is_carried_by_relaxation_times_at_300_K": {"frequency_THz": {"pure": 1.7}, "free_path_nm": {"pure": 270}}, "mean_scattering_rates_of_phonons_at_300_K_per_ns": {"0.5 THz": {"by_the_defects": 0.055, "by_their_bonds_alone": 0.052, "in_the_pure_crystal": 0.72}, "1 THz": {"by_the_defects": 1.2, "by_their_bonds_alone": 1.1, "in_the_pure_crystal": 3.2}, "1.5 THz": {"by_the_defects": 44, "by_their_bonds_alone": 23, "in_the_pure_crystal": 8.7}, "2 THz": {"by_the_defects": 100, "by_their_bonds_alone": 100, "in_the_pure_crystal": 21}, "3 THz": {"by_the_defects": 77, "by_their_bonds_alone": 71, "in_the_pure_crystal": 58}, "4 THz": {"by_the_defects": 54, "by_their_bonds_alone": 39, "in_the_pure_crystal": 55}}}, "lowest_resonance": {"frequency_THz": 1.6}, "the_guest's_neighbours": [{"to": "2 Ge", "distance_Å": 2.22, "stretching_constant_eV_per_Å2": 12.0}, {"to": "2 Ge", "distance_Å": 2.76, "stretching_constant_eV_per_Å2": 1.1}, {"to": "2 Ge", "distance_Å": 3.03, "stretching_constant_eV_per_Å2": 0.5}], "principal_stiffnesses_against_moving_that_atom_alone_eV_per_Å2": {"P": [1.4, 9.9, 21.1]}}, "HSE06": {"mean_conductivity_at_300_K_without_free_carriers_W_per_m_K": {"pure": 63.6, "1e17 per cm³": 63.5, "1e18 per cm³": 62.6, "1e19 per cm³": 56.4, "1e20 per cm³": 37.1, "1e21 per cm³": 15.3}, "defects_per_cm3_that_lower_it_by": {"a tenth": 8.4e+18, "half": 1.7e+20}, "with_1e20_defects_per_cm3": {"fall_at_300_K_percent": 42, "added_thermal_resistivity_at_300_K_m_K_per_kW": 11, "conductivity_at_300_K_with_part_of_the_scattering_W_per_m_K": {"the change of the bonds alone, as if the guest had no mass": 37.9}, "other_conductivities_W_per_m_K": {"at 200 K": {"pure": 99.6, "with_defects": 51.7}, "at 400 K": {"pure": 46.5, "with_defects": 29.3}, "at 600 K": {"pure": 29.7, "with_defects": 20.8}, "with boundaries that limit free paths to 20 nm, at 300 K": {"pure": 8.86, "with_defects": 6.63}, "with boundaries that limit free paths to 100 nm, at 300 K": {"pure": 20.7, "with_defects": 12.3}, "with boundaries that limit free paths to 1000 nm, at 300 K": {"pure": 39.8, "with_defects": 20.7}}, "below_which_half_of_the_heat_is_carried_by_relaxation_times_at_300_K": {"frequency_THz": {"pure": 1.7}, "free_path_nm": {"pure": 320}}, "mean_scattering_rates_of_phonons_at_300_K_per_ns": {"0.5 THz": {"by_the_defects": 0.044, "by_their_bonds_alone": 0.041, "in_the_pure_crystal": 0.64}, "1 THz": {"by_the_defects": 0.89, "by_their_bonds_alone": 0.8, "in_the_pure_crystal": 2.8}, "1.5 THz": {"by_the_defects": 39, "by_their_bonds_alone": 15, "in_the_pure_crystal": 8.0}, "2 THz": {"by_the_defects": 100, "by_their_bonds_alone": 100, "in_the_pure_crystal": 18}, "3 THz": {"by_the_defects": 74, "by_their_bonds_alone": 69, "in_the_pure_crystal": 58}, "4 THz": {"by_the_defects": 54, "by_their_bonds_alone": 34, "in_the_pure_crystal": 53}}}, "lowest_resonance": {"frequency_THz": 1.5}, "the_guest's_neighbours": [{"to": "2 Ge", "distance_Å": 2.22, "stretching_constant_eV_per_Å2": 12.2}, {"to": "2 Ge", "distance_Å": 2.74, "stretching_constant_eV_per_Å2": 1.5}, {"to": "2 Ge", "distance_Å": 2.97, "stretching_constant_eV_per_Å2": 0.7}], "principal_stiffnesses_against_moving_that_atom_alone_eV_per_Å2": {"P": [1.5, 10.5, 21.9]}}, "PBEsol": {"mean_conductivity_at_300_K_without_free_carriers_W_per_m_K": {"pure": 48.4, "1e17 per cm³": 48.2, "1e18 per cm³": 46.8, "1e19 per cm³": 39.0, "1e20 per cm³": 21.8, "1e21 per cm³": 7.64}, "defects_per_cm3_that_lower_it_by": {"a tenth": 3.7e+18, "half": 7.4e+19}, "with_1e20_defects_per_cm3": {"fall_at_300_K_percent": 55, "added_thermal_resistivity_at_300_K_m_K_per_kW": 25, "conductivity_at_300_K_with_part_of_the_scattering_W_per_m_K": {"the change of the bonds alone, as if the guest had no mass": 21.9}, "other_conductivities_W_per_m_K": {"at 200 K": {"pure": 77.1, "with_defects": 29.0}, "at 400 K": {"pure": 35.0, "with_defects": 17.7}, "at 600 K": {"pure": 21.8, "with_defects": 12.8}, "with boundaries that limit free paths to 20 nm, at 300 K": {"pure": 7.3, "with_defects": 5.32}, "with boundaries that limit free paths to 100 nm, at 300 K": {"pure": 16.0, "with_defects": 9.01}, "with boundaries that limit free paths to 1000 nm, at 300 K": {"pure": 30.3, "with_defects": 13.2}}, "below_which_half_of_the_heat_is_carried_by_relaxation_times_at_300_K": {"frequency_THz": {"pure": 1.4}, "free_path_nm": {"pure": 370}}, "mean_scattering_rates_of_phonons_at_300_K_per_ns": {"0.5 THz": {"by_the_defects": 0.27, "by_their_bonds_alone": 0.27, "in_the_pure_crystal": 0.77}, "1 THz": {"by_the_defects": 19, "by_their_bonds_alone": 17, "in_the_pure_crystal": 3.5}, "1.5 THz": {"by_the_defects": 75, "by_their_bonds_alone": 71, "in_the_pure_crystal": 12}, "2 THz": {"by_the_defects": 89, "by_their_bonds_alone": 87, "in_the_pure_crystal": 34}, "3 THz": {"by_the_defects": 97, "by_their_bonds_alone": 91, "in_the_pure_crystal": 80}, "4 THz": {"by_the_defects": 19, "by_their_bonds_alone": 14, "in_the_pure_crystal": 99}}}, "lowest_resonance": {"frequency_THz": 1.2}, "the_guest's_neighbours": [{"to": "2 Ge", "distance_Å": 2.26, "stretching_constant_eV_per_Å2": 9.9}, {"to": "2 Ge", "distance_Å": 2.71, "stretching_constant_eV_per_Å2": 1.4}, {"to": "2 Ge", "distance_Å": 2.92, "stretching_constant_eV_per_Å2": 0.9}], "principal_stiffnesses_against_moving_that_atom_alone_eV_per_Å2": {"P": [1.5, 8.5, 16.7]}}}, "agreement": "At 300 K, 1e20 of these defects per cm³ lower the mean conductivity by 43% in r²SCAN, 42% in HSE06 and 55% in PBEsol. So the methods disagree on the added resistivity, whose largest value is 2.24 times the smallest. The lowest resonance is at 1.6 THz in r²SCAN, 1.5 THz in HSE06 and 1.2 THz in PBEsol.", "structure": {"host": {"cell_in_Å": {"r²SCAN": {"a": 5.68}, "HSE06": {"a": 5.675}, "PBEsol": {"a": 5.701}}, "sites_in_r²SCAN": [["Ge", "8a", 0.125, 0.125, 0.125]], "origin_choice": 2, "starting_structure": "a measured one from the Crystallography Open Database"}, "the_guest's_place_in_r²SCAN_as_fractions_of_the_cell": [0.75, 0.35, 0.1], "nearby_atoms_in_r²SCAN_in_Å_from_the_guest_with_x_along_a_and_y_in_the_plane_of_a_and_b": [["P", 0.0, 0.0, 0.0], ["Ge", -1.08, 1.93, -0.2], ["Ge", 1.08, -0.2, 1.93], ["Ge", 2.34, -1.45, 0.23], ["Ge", -2.34, 0.23, -1.45], ["Ge", 0.73, -2.66, -1.24], ["Ge", -0.73, -1.24, -2.66], ["Ge", -0.65, -1.37, 3.13], ["Ge", 0.65, 3.13, -1.37], ["Ge", 2.07, 1.54, -2.62], ["Ge", -2.07, -2.62, 1.54], ["Ge", 3.54, 0.12, -1.23], ["Ge", -3.54, -1.23, 0.12], ["Ge", 2.22, 1.59, 3.05], ["Ge", -2.22, 3.06, 1.59], ["Ge", -0.69, -4.11, 0.14], ["Ge", 0.69, 0.15, -4.11]]}, "notes": {"on all the methods": ["These values are for this defect alone, spread at random, with no clusters or precipitates. The higher concentrations may be far more than the crystal can dissolve.", "A charged defect comes with free carriers or with other defects that balance its charge, and their own scattering is left out, as is any heat that carriers conduct. For a shallow dopant, the free carriers can scatter more than the dopant does.", "Spin–orbit coupling is left out.", "In r²SCAN, the added resistivity at 1e20 per cm³ changes by 2.1% without the finest mesh of wavevectors, by relaxation times, and by 0.48% if the second neighbours' own force constants come from the strain alone.", "The pure crystal's band gap closes, or nearly so, at Γ in PBEsol. The supercells' k-points avoid Γ, and have a gap.", "The pure crystal's own force constants and scattering rates were calculated once beforehand, in 178 core-hours, which the runs below leave out.", "VASP prints its BRMIX warning once in a charged cell's first, rough run, since that starts from neutral atoms' density. That one is harmless."], "on r²SCAN": ["The guest is held so loosely that it would move by 0.18 Å (root mean square) along its softest direction at 300 K, against 0.08 Å in the pure crystal. Harmonic force constants describe that poorly, so these values are rough.", "Its highest filled level lies only 0.37 eV below the lowest empty one of that spin. The force constants are sensitive to that gap, and phonons may also scatter by exciting the electrons, which is left out.", "Left free, it lost some of the symmetry of r²SCAN's structure in the small supercell, but gained only 2 meV by that. The single k-point lacks that symmetry too and is the likely cause, so it was relaxed again with the symmetry held, and that is the structure used."], "on HSE06": ["The guest is held so loosely that it would move by 0.19 Å (root mean square) along its softest direction at 300 K, against 0.08 Å in the pure crystal. Harmonic force constants describe that poorly, so these values are rough."], "on PBEsol": ["The guest is held so loosely that it would move by 0.20 Å (root mean square) along its softest direction at 300 K, against 0.09 Å in the pure crystal. Harmonic force constants describe that poorly, so these values are rough.", "Its highest filled level lies only 0.19 eV below the lowest empty one of that spin. The force constants are sensitive to that gap, and phonons may also scatter by exciting the electrons, which is left out.", "Left free, it lost some of the symmetry of r²SCAN's structure in the small supercell, but gained only 9 meV by that. The single k-point lacks that symmetry too and is the likely cause, so it was relaxed again with the symmetry held, and that is the structure used."]}, "run_times": ["r²SCAN relaxation in VASP, 3 runs (65 to 217 atoms): 871 to 1,281 s each on 32 vCPUs (AMD EPYC, Intel Xeon).", "r²SCAN relaxation in VASP (65 atoms): 94 s on 16 vCPUs (Intel Xeon).", "r²SCAN force constants in VASP, 2 runs (65 atoms): 1,498 to 2,432 s each on 16 vCPUs (Intel Xeon).", "the change in the force constants, and the supercell's stability, 8 runs: 1 to 3 s each on 4 vCPUs (AMD EPYC, Intel Xeon).", "r²SCAN force constants in VASP, 12 runs (217 atoms): 857 to 2,428 s each on 32 vCPUs (AMD EPYC, Intel Xeon).", "the change in the force constants, matched between the supercells, 3 runs: 2 s each on 4 vCPUs (AMD EPYC).", "the T-matrix, and the Boltzmann equation in phono3py, 3 runs: 307 to 334 s each on 16 vCPUs (AMD EPYC).", "the scattering's phase shifts, for any resonances, 3 runs: 81 to 101 s each on 16 vCPUs (AMD EPYC).", "HSE06 relaxation in VASP (65 atoms): 533 s on 16 vCPUs (AMD EPYC).", "HSE06 force constants in VASP, 4 runs (65 atoms): 737 to 4,117 s each on 16 vCPUs (AMD EPYC, Intel Xeon).", "PBEsol relaxation in VASP, 2 runs (65 atoms): 151 to 252 s each on 16 vCPUs (Intel Xeon).", "PBEsol force constants in VASP, 2 runs (65 atoms): 599 to 691 s each on 16 vCPUs (AMD EPYC, Intel Xeon)."]}